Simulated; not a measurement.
{"material": "amorphous SiO₂/largely crystalline HfO₂ with an oxide layer of 75% Ti and 25% Hg", "family": "dipole layers between amorphous silica and largely crystalline hafnia", "design": {"dopant": "Ti", "codopant": "Hg", "share": 25}, "added_cations_1e14_per_cm2": {"Hg": 1.81, "Ti": 5.44}, "method": "Learned potentials made this structure. NEP89 quenched the two films, and PET-MAD relaxed them, and then, with every mass set to 25 u, melted the middle of the stack at 5000 K, held it at 3200 K for 4.5 ps, cooled it to 1400 K in 9 ps and then to 100 K, and relaxed it. r²SCAN at 500 eV (PAW, Γ point, dipole correction) then relaxed it for up to 12 steps, towards 0.12 eV/Å. Atoms tagged 0 stayed where the potentials put them, and those tagged 2 moved as one body. The undoped stacks' and crystalline oxides' values were calculated beforehand in the DFT code, with the same PAW files. A threshold shift is the vacuum step of a blank, which is the same stack with a layer of HfO₂, less this stack's.", "check_against_measurements": "This method missed its check: for six elements, differences between mean shifts were 0.32 V off, where 0.25 was allowed and predicting no change gives 0.44. That supports a large change's direction, and not its size. The other quantities are unchecked. No measured shift was compared for Hg. Measured with Ti alone, in other stacks: about +0.25 V for 1 nm of its oxide (Maeng et al., Applied Physics Letters 96, 082905, 2010).", "limits": "There is no silicon channel, gate metal or fixed charge, and the layer was put at the interface by hand. The potentials have no explicit long-range electrostatics. PET-MAD's energies favour large dipoles more than r²SCAN's do, so it probably exaggerates differences between layers. The slab's free faces can set its gap. The melt's height is fixed by an assumed volume for each oxide, which the added thickness mostly repeats.", "note": "This is one small glass. Its step scatters from glass to glass by 0.6 to 1.2 V, depending on the layer, so only the mean of many is a prediction. A state's shares are as the DFT code divides it among the atoms, and another division would give other shares.", "zero_of_the_shifts": "The blank only adds HfO₂ to HfO₂, which should shift nothing, yet its vacuum step lies 0.26 ± 0.05 V from that of the stack with no layer, for an unknown cause. So the zero of these shifts is unsure by about that much, and those from the blank were mostly more negative than the measured ones.", "threshold_shift_of_all_cells_V": {"mean": -0.39, "standard_error": 0.068, "cells": 112, "mean_from_the_stack_with_no_layer": -0.12}, "r2SCAN": {"vacuum_step_hafnia_less_silica_eV": 0.451, "slab_gap_eV": 2.896, "highest_filled_state_shares": {"O": 0.95, "Si": 0.0, "Hf": 0.05, "Hg": 0.0, "Ti": 0.0}, "lowest_empty_state_shares": {"O": 0.21, "Si": 0.01, "Hf": 0.01, "Hg": 0.04, "Ti": 0.74}, "threshold_shift_V": -2.128, "largest_force_left_eV_per_angstrom": 0.077, "dopants": {"Hg": {"effective_coordination_number": 2.01, "oxygen_bond_angstrom": 2.031, "share_of_its_oxygens_on_Si": 0.25, "share_of_its_oxygens_on_Hf": 0.25}, "Ti": {"effective_coordination_number": 4.35, "oxygen_bond_angstrom": 1.864, "share_of_its_oxygens_on_Si": 0.54, "share_of_its_oxygens_on_Hf": 0.29}}, "Si_O_Si_bridges": 40, "oxygens_on_one_Si": 15, "O_O_bonds": 0}, "structure_from_the_learned_potentials": {"cell_angstrom": [10.5, 10.5, 29.0], "elements": "O O O O Si O O Si Si Si O O Si O O O O Si Si O O O O O Si Si O Si O O O O O Si Si Si O Si Si Si Si O O O O O O Si O O O O O O O O O O Si Si Si O O Si O O Si O O O Si O O O Hf O O Hf O O O Hf O O Hf O Hf Hf O O O O Hf Hf Hf O O O Hf Hf O O O O O O O Hf Hf Hf Hf O O Hf Hf O O O O Hf O O Hf Hf O Hf O Hf O O O Hf O O O O O O Hf O O O O O O O O Hg O O O O Hg Ti O O O Ti O Ti Ti O O Ti Ti O", "tags": "0100101111100111011011101001101010000000011100100110101000010000011011102121121212222122211211122112222222111111122211111211211212121212222212111111111111111111111111", "positions_angstrom": [[6.782, 2.084, 7.456], [1.173, 5.82, 10.451], [2.41, 1.189, 8.254], [6.141, 0.869, 5.217], [4.334, 8.066, 16.47], [6.708, 7.78, 6.485], [3.846, 6.325, 12.347], [9.444, 3.993, 12.66], [0.933, 4.785, 9.268], [0.168, 2.081, 10.712], [0.303, 7.042, 12.704], [4.824, 8.987, 5.338], [7.979, 6.825, 6.903], [2.932, 3.415, 12.186], [4.691, 6.083, 9.854], [4.783, 8.98, 17.76], [10.348, 5.186, 8.139], [2.453, 0.483, 9.723], [8.25, 7.764, 9.824], [9.706, 1.882, 7.859], [3.656, 1.123, 10.595], [2.999, 10.176, 13.26], [7.152, 6.736, 10.377], [5.014, 4.557, 7.654], [6.57, 10.019, 11.003], [10.426, 5.354, 6.523], [1.465, 5.712, 6.071], [10.378, 6.41, 11.299], [1.226, 0.893, 10.692], [2.702, 5.34, 8.349], [10.428, 2.789, 12.132], [10.083, 3.88, 5.967], [9.41, 5.116, 11.468], [9.359, 0.531, 8.693], [7.016, 2.098, 5.844], [4.957, 0.007, 5.945], [5.346, 5.989, 5.395], [6.513, 0.741, 8.314], [1.21, 9.049, 7.977], [5.143, 7.518, 6.005], [9.977, 2.309, 6.313], [6.882, 0.344, 12.363], [3.684, 1.182, 15.463], [0.783, 3.273, 9.699], [9.336, 6.486, 6.028], [7.905, 10.429, 8.332], [2.212, 9.41, 9.279], [2.366, 6.455, 7.222], [0.948, 1.643, 5.978], [9.358, 1.27, 10.162], [6.146, 0.673, 9.889], [7.331, 5.355, 7.092], [4.323, 9.076, 15.203], [8.602, 1.874, 5.504], [3.889, 3.539, 9.781], [1.222, 7.476, 7.767], [6.362, 3.542, 5.444], [3.753, 7.246, 6.868], [2.174, 0.802, 6.658], [0.468, 6.221, 14.116], [5.979, 4.816, 6.373], [10.334, 9.829, 8.252], [5.356, 10.391, 7.542], [4.13, 4.898, 8.97], [1.809, 9.721, 6.63], [5.433, 6.861, 16.151], [3.946, 2.64, 11.157], [3.577, 0.885, 5.837], [6.502, 2.079, 14.823], [2.017, 5.837, 14.198], [3.208, 10.276, 14.874], [8.545, 7.534, 8.223], [7.645, 5.544, 21.957], [7.598, 5.012, 15.215], [2.393, 6.663, 22.253], [3.274, 3.787, 17.772], [8.026, 3.287, 12.863], [9.395, 1.411, 22.255], [9.472, 9.488, 19.923], [7.643, 8.07, 21.765], [4.964, 4.621, 14.11], [4.143, 4.079, 23.353], [4.135, 2.822, 21.77], [5.894, 8.035, 23.716], [2.393, 1.414, 22.255], [7.75, 6.848, 18.144], [5.896, 6.661, 22.248], [4.143, 9.328, 23.351], [2.396, 5.229, 23.783], [9.75, 7.54, 10.393], [1.798, 9.701, 15.543], [0.64, 8.069, 21.767], [7.658, 8.277, 19.648], [5.935, 0.271, 18.502], [3.973, 2.862, 19.59], [5.897, 5.227, 23.777], [0.642, 2.82, 21.772], [7.639, 9.714, 18.123], [6.062, 5.625, 18.18], [5.895, 1.412, 22.253], [9.394, 2.784, 23.725], [2.391, 8.036, 23.723], [5.894, 10.476, 23.78], [2.395, 10.478, 23.781], [4.143, 0.297, 21.961], [7.643, 2.819, 21.769], [2.371, 4.238, 19.987], [9.453, 5.627, 18.575], [7.613, 3.036, 19.637], [0.662, 2.94, 19.608], [4.137, 8.147, 19.653], [9.408, 6.934, 20.121], [6.398, 6.696, 13.034], [0.644, 9.325, 23.352], [7.644, 9.324, 23.35], [9.395, 10.474, 23.782], [2.33, 6.874, 20.132], [5.811, 4.133, 19.53], [6.039, 6.885, 20.047], [9.394, 0.394, 18.442], [0.575, 4.442, 18.08], [7.645, 0.295, 21.963], [2.301, 5.563, 18.503], [7.619, 3.184, 16.153], [9.393, 8.033, 23.719], [0.74, 8.405, 19.647], [4.196, 6.384, 18.444], [7.646, 4.078, 23.35], [7.571, 1.741, 17.971], [9.393, 5.227, 23.779], [0.087, 7.19, 15.347], [0.645, 4.076, 23.356], [2.389, 1.724, 20.124], [5.893, 2.787, 23.721], [5.827, 9.431, 19.982], [0.645, 0.293, 21.962], [0.646, 5.542, 21.963], [2.393, 2.786, 23.727], [9.396, 6.661, 22.25], [4.135, 8.072, 21.767], [9.268, 1.645, 20.102], [4.143, 5.546, 21.962], [5.613, 3.95, 16.703], [2.5, 9.287, 19.515], [2.813, 3.59, 15.166], [9.42, 2.599, 15.785], [4.521, 1.646, 17.928], [3.228, 8.223, 12.798], [0.667, 6.943, 18.14], [0.372, 1.679, 18.114], [9.364, 4.18, 19.97], [7.898, 4.348, 17.937], [0.891, 2.973, 15.628], [4.13, 2.843, 16.406], [2.785, 7.518, 16.692], [5.477, 8.789, 11.19], [5.356, 2.635, 11.937], [6.673, 2.052, 13.04], [0.177, 9.372, 17.703], [5.579, 6.935, 11.348], [3.284, 4.691, 13.497], [7.884, 9.218, 10.455], [10.117, 4.814, 13.911], [1.078, 8.332, 16.47], [6.172, 5.874, 14.633], [5.933, 1.62, 20.099]]}, "structure_after_r2SCAN": {"cell_angstrom": [10.5, 10.5, 29.0], "elements": "O O O O Si O O Si Si Si O O Si O O O O Si Si O O O O O Si Si O Si O O O O O Si Si Si O Si Si Si Si O O O O O O Si O O O O O O O O O O Si Si Si O O Si O O Si O O O Si O O O Hf O O Hf O O O Hf O O Hf O Hf Hf O O O O Hf Hf Hf O O O Hf Hf O O O O O O O Hf Hf Hf Hf O O Hf Hf O O O O Hf O O Hf Hf O Hf O Hf O O O Hf O O O O O O Hf O O O O O O O O Hg O O O O Hg Ti O O O Ti O Ti Ti O O Ti Ti O", "tags": "0100101111100111011011101001101010000000011100100110101000010000011011102121121212222122211211122112222222111111122211111211211212121212222212111111111111111111111111", "positions_angstrom": [[6.782, 2.084, 7.456], [1.158, 5.773, 10.458], [2.41, 1.189, 8.254], [6.141, 0.869, 5.217], [4.325, 7.807, 16.319], [6.708, 7.78, 6.485], [3.909, 6.127, 12.319], [9.414, 3.896, 12.624], [0.928, 4.756, 9.266], [0.184, 2.048, 10.697], [0.261, 6.932, 12.713], [4.824, 8.987, 5.338], [7.979, 6.825, 6.903], [2.905, 3.269, 12.127], [4.672, 6.107, 9.813], [4.778, 8.667, 17.633], [10.348, 5.186, 8.139], [2.46, 0.449, 9.708], [8.237, 7.702, 9.826], [9.706, 1.882, 7.859], [3.68, 1.067, 10.548], [2.902, 9.931, 13.137], [7.152, 6.65, 10.334], [5.014, 4.557, 7.654], [6.556, 9.934, 10.978], [10.426, 5.354, 6.523], [1.465, 5.712, 6.071], [10.342, 6.329, 11.3], [1.231, 0.854, 10.665], [2.702, 5.34, 8.349], [10.444, 2.728, 12.12], [10.083, 3.88, 5.967], [9.382, 5.024, 11.43], [9.359, 0.531, 8.693], [7.016, 2.098, 5.844], [4.957, 0.007, 5.945], [5.346, 5.989, 5.395], [6.513, 0.741, 8.314], [1.21, 9.049, 7.977], [5.143, 7.518, 6.005], [9.977, 2.309, 6.313], [6.899, 0.234, 12.338], [3.604, 0.924, 15.31], [0.789, 3.238, 9.674], [9.336, 6.486, 6.028], [7.905, 10.429, 8.332], [2.23, 9.386, 9.257], [2.366, 6.455, 7.222], [0.948, 1.643, 5.978], [9.36, 1.258, 10.158], [6.14, 0.613, 9.881], [7.331, 5.355, 7.092], [4.289, 8.841, 15.07], [8.602, 1.874, 5.504], [3.897, 3.519, 9.75], [1.222, 7.476, 7.767], [6.362, 3.542, 5.444], [3.753, 7.246, 6.868], [2.174, 0.802, 6.658], [0.446, 6.058, 14.087], [5.979, 4.816, 6.373], [10.334, 9.829, 8.252], [5.356, 10.391, 7.542], [4.13, 4.898, 8.97], [1.809, 9.721, 6.63], [5.423, 6.616, 16.001], [3.964, 2.584, 11.104], [3.577, 0.885, 5.837], [6.447, 1.838, 14.737], [1.996, 5.671, 14.134], [3.137, 10.01, 14.749], [8.545, 7.534, 8.223], [7.649, 5.124, 21.831], [7.557, 4.742, 15.17], [2.397, 6.244, 22.127], [3.244, 3.392, 17.654], [8.006, 3.176, 12.799], [9.399, 0.992, 22.128], [9.465, 9.097, 19.815], [7.647, 7.651, 21.638], [4.973, 4.38, 14.026], [4.147, 3.66, 23.227], [4.139, 2.403, 21.644], [5.897, 7.616, 23.59], [2.397, 0.995, 22.129], [7.754, 6.492, 18.026], [5.899, 6.242, 22.122], [4.146, 8.909, 23.225], [2.4, 4.81, 23.657], [9.733, 7.472, 10.4], [1.758, 9.418, 15.438], [0.644, 7.65, 21.641], [7.669, 7.904, 19.536], [5.942, -0.109, 18.378], [3.973, 2.458, 19.479], [5.9, 4.808, 23.651], [0.645, 2.401, 21.646], [7.647, 9.355, 18.012], [6.06, 5.268, 18.11], [5.898, 0.993, 22.127], [9.398, 2.365, 23.599], [2.395, 7.617, 23.597], [5.897, 10.057, 23.654], [2.398, 10.059, 23.655], [4.147, -0.122, 21.835], [7.647, 2.4, 21.643], [2.386, 3.849, 19.867], [9.461, 5.258, 18.459], [7.616, 2.654, 19.531], [0.671, 2.557, 19.478], [4.135, 7.77, 19.535], [9.42, 6.542, 19.998], [6.471, 6.522, 12.966], [0.647, 8.906, 23.226], [7.648, 8.905, 23.224], [9.398, 10.055, 23.655], [2.336, 6.484, 20.012], [5.811, 3.735, 19.412], [6.04, 6.481, 19.921], [9.389, 0.025, 18.339], [0.588, 4.08, 17.958], [7.648, -0.124, 21.837], [2.307, 5.192, 18.403], [7.602, 2.874, 16.09], [9.397, 7.614, 23.593], [0.745, 8.02, 19.558], [4.191, 6.016, 18.299], [7.649, 3.659, 23.224], [7.571, 1.396, 17.821], [9.397, 4.808, 23.653], [0.019, 6.963, 15.333], [0.648, 3.657, 23.23], [2.393, 1.325, 19.976], [5.896, 2.368, 23.595], [5.836, 9.031, 19.854], [0.648, -0.126, 21.836], [0.65, 5.123, 21.837], [2.396, 2.367, 23.6], [9.4, 6.242, 22.124], [4.139, 7.653, 21.641], [9.264, 1.251, 19.977], [4.147, 5.126, 21.836], [5.593, 3.642, 16.619], [2.506, 8.901, 19.403], [2.794, 3.356, 15.052], [9.399, 2.383, 15.625], [4.567, 1.296, 17.771], [3.191, 7.994, 12.674], [0.69, 6.591, 18.024], [0.334, 1.341, 17.959], [9.373, 3.792, 19.835], [7.888, 3.995, 17.847], [0.873, 2.729, 15.516], [4.133, 2.52, 16.311], [2.802, 7.233, 16.559], [5.482, 8.707, 11.189], [5.386, 2.573, 11.841], [6.661, 1.933, 12.978], [0.212, 9.05, 17.644], [5.593, 6.843, 11.364], [3.262, 4.465, 13.508], [7.881, 9.164, 10.423], [10.068, 4.683, 13.886], [1.096, 8.042, 16.413], [6.186, 5.64, 14.544], [5.937, 1.219, 19.97]]}, "run_times": ["melt and quench of 2 cells with the learned potential PET-MAD, 64 runs (166 atoms): 3,304 to 5,383 s each on 4 vCPUs (AMD EPYC, Intel Xeon).", "r²SCAN relaxation, 123 runs (166 atoms): 114 to 1,283 s each on 16 vCPUs (AMD EPYC, Intel Xeon).", "HSE06 single point, 4 runs (166 atoms): 434 to 530 s each on 16 vCPUs (AMD EPYC)."]}